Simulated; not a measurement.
{"material": "amorphous SiO₂/largely crystalline HfO₂ with an oxide layer of 75% Ti and 25% Te", "family": "dipole layers between amorphous silica and largely crystalline hafnia", "design": {"dopant": "Ti", "codopant": "Te", "share": 25}, "added_cations_1e14_per_cm2": {"Te": 1.81, "Ti": 5.44}, "method": "Learned potentials made this structure. NEP89 quenched the two films, and PET-MAD relaxed them, and then, with every mass set to 25 u, melted the middle of the stack at 5000 K, held it at 3200 K for 4.5 ps, cooled it to 1400 K in 9 ps and then to 100 K, and relaxed it. r²SCAN at 500 eV (PAW, Γ point, dipole correction) then relaxed it for up to 12 steps, towards 0.12 eV/Å. Atoms tagged 0 stayed where the potentials put them, and those tagged 2 moved as one body. The undoped stacks' and crystalline oxides' values were calculated beforehand in the DFT code, with the same PAW files. A threshold shift is the vacuum step of a blank, which is the same stack with a layer of HfO₂, less this stack's.", "check_against_measurements": "This method missed its check: for six elements, differences between mean shifts were 0.32 V off, where 0.25 was allowed and predicting no change gives 0.44. That supports a large change's direction, and not its size. The other quantities are unchecked. No measured shift was compared for Te. Measured with Ti alone, in other stacks: about +0.25 V for 1 nm of its oxide (Maeng et al., Applied Physics Letters 96, 082905, 2010).", "limits": "There is no silicon channel, gate metal or fixed charge, and the layer was put at the interface by hand. The potentials have no explicit long-range electrostatics. PET-MAD's energies favour large dipoles more than r²SCAN's do, so it probably exaggerates differences between layers. The slab's free faces can set its gap. The melt's height is fixed by an assumed volume for each oxide, which the added thickness mostly repeats.", "note": "This is one small glass. Its step scatters from glass to glass by 0.6 to 1.2 V, depending on the layer, so only the mean of many is a prediction. A state's shares are as the DFT code divides it among the atoms, and another division would give other shares.", "zero_of_the_shifts": "The blank only adds HfO₂ to HfO₂, which should shift nothing, yet its vacuum step lies 0.26 ± 0.05 V from that of the stack with no layer, for an unknown cause. So the zero of these shifts is unsure by about that much, and those from the blank were mostly more negative than the measured ones.", "threshold_shift_of_all_cells_V": {"mean": -0.373, "standard_error": 0.063, "cells": 126, "mean_from_the_stack_with_no_layer": -0.104}, "r2SCAN": {"vacuum_step_hafnia_less_silica_eV": -0.992, "slab_gap_eV": 2.878, "highest_filled_state_shares": {"O": 0.95, "Si": 0.0, "Hf": 0.04, "Ti": 0.01, "Te": 0.0}, "lowest_empty_state_shares": {"O": 0.24, "Si": 0.01, "Hf": 0.0, "Ti": 0.62, "Te": 0.13}, "threshold_shift_V": -0.298, "largest_force_left_eV_per_angstrom": 0.084, "dopants": {"Te": {"effective_coordination_number": 3.14, "oxygen_bond_angstrom": 1.915, "share_of_its_oxygens_on_Si": 0.17, "share_of_its_oxygens_on_Hf": 0.5}, "Ti": {"effective_coordination_number": 4.08, "oxygen_bond_angstrom": 1.851, "share_of_its_oxygens_on_Si": 0.3, "share_of_its_oxygens_on_Hf": 0.52}}, "Si_O_Si_bridges": 43, "oxygens_on_one_Si": 10, "O_O_bonds": 0}, "structure_from_the_learned_potentials": {"cell_angstrom": [10.5, 10.5, 29.0], "elements": "O O O Si O Si Si Si Si O O O Si O O Si O O Si O Si O O Si O Si O Si O Si O O O O O Si O O Si O Si O O O O O O Si O O O O O O O Si O Si Si Si Si O Si O O O O O Si O O O O Hf O Hf Hf O O O O O O O O O Hf Hf O O O Hf O Hf O O O O Hf O Hf O O O Hf O Hf Hf O O O O Hf Hf Hf O Hf Hf O Hf O O O Hf Hf Hf O O O Hf O Hf O O O O O O O O Hf O O O O Ti O O O O Ti O O Te O O O Ti Ti Ti O O Ti O Te O O O", "tags": "101001111001011111000011000010001111110101010010000100011110101101010100221221221222211121211122222122112111212212211112111122121221112121111222111111111111111111111111", "positions_angstrom": [[0.89, 4.269, 10.4], [8.64, 5.703, 7.48], [2.057, 9.761, 9.113], [5.654, 4.928, 6.67], [6.681, 10.021, 8.78], [5.383, 0.39, 8.623], [0.454, 4.842, 11.874], [4.093, 6.436, 10.63], [1.762, 4.908, 9.199], [6.353, 4.644, 8.117], [8.553, 8.902, 7.362], [0.786, 3.735, 13.017], [1.719, 0.686, 8.461], [9.525, 0.812, 12.045], [4.258, 0.298, 12.373], [10.32, 0.194, 10.662], [5.098, 1.045, 10.082], [8.286, 2.841, 11.296], [2.967, 1.622, 5.892], [2.766, 3.223, 5.581], [8.082, 9.222, 8.859], [2.188, 3.916, 7.95], [7.846, 7.971, 9.868], [5.235, 4.781, 12.926], [8.873, 7.211, 5.333], [7.969, 4.474, 8.327], [9.904, 9.843, 5.321], [2.728, 4.519, 6.535], [9.365, 5.171, 12.039], [0.227, 0.651, 5.862], [0.451, 7.987, 6.703], [4.494, 1.259, 5.399], [8.422, 9.273, 13.7], [9.197, 10.175, 9.605], [8.195, 4.821, 9.845], [3.228, 8.697, 8.921], [0.881, 1.203, 9.86], [5.861, 9.227, 11.119], [8.563, 2.838, 5.939], [3.211, 5.41, 9.751], [8.208, 5.837, 5.909], [6.845, 0.918, 12.202], [2.876, 1.287, 7.486], [5.826, 9.184, 14.061], [8.455, 3.114, 7.553], [5.592, 3.574, 5.805], [1.68, 8.31, 16.148], [9.53, 8.482, 6.149], [0.432, 0.506, 7.478], [6.58, 5.996, 5.862], [1.726, 0.815, 5.2], [3.47, 7.926, 10.336], [4.114, 5.325, 6.796], [0.811, 6.047, 8.489], [7.326, 1.817, 5.524], [7.171, 8.252, 13.89], [4.653, 3.215, 12.954], [5.585, 0.283, 11.438], [6.635, 7.818, 10.942], [1.43, 6.865, 7.237], [8.217, 1.751, 12.474], [1.761, 5.754, 6.086], [8.073, 4.425, 11.397], [4.182, 5.776, 12.124], [8.563, 4.352, 5.254], [5.663, 6.696, 10.272], [5.712, 1.647, 7.638], [4.374, 9.652, 8.269], [5.797, 2.002, 6.067], [9.967, 4.981, 15.518], [2.737, 7.598, 7.867], [9.898, 2.016, 5.558], [8.202, 3.043, 21.987], [9.676, 10.042, 23.371], [4.345, 7.37, 16.714], [9.678, 3.042, 23.371], [1.839, 8.292, 22.268], [7.085, 9.982, 18.273], [0.472, 4.79, 23.739], [2.952, 6.542, 21.984], [8.088, 1.581, 16.426], [5.673, 6.544, 21.79], [8.531, 1.294, 23.8], [3.28, 4.792, 23.798], [8.2, 6.546, 21.988], [1.534, 1.413, 20.116], [8.212, 1.292, 18.449], [0.223, 6.489, 19.658], [0.471, 8.293, 23.742], [6.658, 4.709, 12.129], [5.672, 10.043, 21.79], [0.518, 9.907, 16.416], [0.168, 7.777, 14.017], [8.307, 8.308, 18.198], [0.425, 3.042, 21.783], [5.72, 1.292, 23.747], [2.954, 3.043, 21.983], [8.531, 8.295, 23.8], [4.426, 3.041, 23.374], [6.917, 1.156, 20.222], [7.089, 1.294, 22.275], [3.278, 1.293, 23.797], [4.853, 4.692, 17.344], [3.655, 0.782, 14.809], [7.091, 4.794, 22.274], [3.646, 6.28, 19.124], [2.905, 8.064, 17.963], [5.597, 6.768, 19.682], [0.423, 10.041, 21.784], [9.63, 8.351, 19.633], [0.423, 6.543, 21.785], [8.532, 4.795, 23.799], [0.159, 6.753, 16.229], [7.087, 8.294, 22.277], [1.841, 4.791, 22.268], [9.542, 1.342, 19.995], [5.5, 2.685, 19.732], [0.128, 3.056, 19.764], [9.8, 10.45, 17.976], [4.423, 10.042, 23.374], [4.635, 0.899, 19.281], [9.385, 6.352, 17.943], [1.469, 4.758, 20.001], [5.856, 6.071, 16.144], [1.84, 1.293, 22.267], [9.676, 6.543, 23.371], [1.376, 6.602, 17.92], [5.72, 4.792, 23.744], [1.838, 9.935, 18.024], [4.424, 6.541, 23.374], [5.675, 3.042, 21.789], [8.019, 4.715, 18.414], [0.485, 10.476, 14.494], [6.867, 6.704, 18.057], [3.278, 8.292, 23.796], [7.523, 4.533, 16.412], [0.471, 1.294, 23.739], [2.695, 3.32, 15.033], [6.926, 2.923, 18.435], [9.458, 3.164, 18.064], [0.544, 10.165, 19.658], [2.951, 10.043, 21.984], [8.2, 10.044, 21.987], [5.719, 8.292, 23.749], [9.548, 8.467, 16.507], [8.668, 3.035, 15.674], [7.188, 7.319, 15.189], [1.634, 8.267, 20.085], [6.91, 8.247, 20.171], [6.568, 4.906, 20.03], [1.8, 7.051, 13.67], [8.272, 2.499, 13.894], [0.457, 9.481, 11.557], [3.14, 4.689, 18.158], [0.033, 2.531, 15.548], [9.424, 4.828, 19.998], [1.363, 6.158, 12.136], [0.857, 3.943, 14.854], [4.162, 9.73, 13.878], [5.703, 10.046, 19.685], [4.542, 8.628, 19.234], [3.042, 8.385, 13.535], [10.173, 9.482, 13.267], [5.307, 5.327, 14.41], [3.13, 2.202, 13.597], [7.078, 7.429, 12.453], [3.743, 3.526, 19.465], [1.756, 5.849, 15.018]]}, "structure_after_r2SCAN": {"cell_angstrom": [10.5, 10.5, 29.0], "elements": "O O O Si O Si Si Si Si O O O Si O O Si O O Si O Si O O Si O Si O Si O Si O O O O O Si O O Si O Si O O O O O O Si O O O O O O O Si O Si Si Si Si O Si O O O O O Si O O O O Hf O Hf Hf O O O O O O O O O Hf Hf O O O Hf O Hf O O O O Hf O Hf O O O Hf O Hf Hf O O O O Hf Hf Hf O Hf Hf O Hf O O O Hf Hf Hf O O O Hf O Hf O O O O O O O O Hf O O O O Ti O O O O Ti O O Te O O O Ti Ti Ti O O Ti O Te O O O", "tags": "101001111001011111000011000010001111110101010010000100011110101101010100221221221222211121211122222122112111212212211112111122121221112121111222111111111111111111111111", "positions_angstrom": [[0.87, 4.196, 10.329], [8.64, 5.703, 7.48], [2.06, 9.756, 9.103], [5.654, 4.928, 6.67], [6.681, 10.021, 8.78], [5.384, 0.392, 8.635], [0.506, 4.791, 11.803], [4.102, 6.403, 10.615], [1.758, 4.899, 9.184], [6.353, 4.644, 8.117], [8.553, 8.902, 7.362], [1.023, 3.753, 12.938], [1.719, 0.686, 8.461], [9.645, 0.839, 11.96], [4.41, 0.289, 12.509], [10.366, 0.193, 10.596], [5.104, 1.005, 10.12], [8.249, 2.77, 11.123], [2.967, 1.622, 5.892], [2.766, 3.223, 5.581], [8.082, 9.222, 8.859], [2.188, 3.916, 7.95], [7.85, 7.961, 9.848], [5.28, 4.717, 12.878], [8.873, 7.211, 5.333], [7.969, 4.474, 8.327], [9.904, 9.843, 5.321], [2.728, 4.519, 6.535], [9.41, 5.005, 12.06], [0.227, 0.651, 5.862], [0.451, 7.987, 6.703], [4.494, 1.259, 5.399], [8.638, 9.235, 13.566], [9.208, 10.174, 9.583], [8.241, 4.862, 9.83], [3.232, 8.69, 8.923], [0.916, 1.232, 9.832], [5.852, 9.169, 11.128], [8.563, 2.838, 5.939], [3.213, 5.386, 9.738], [8.208, 5.837, 5.909], [6.97, 0.815, 12.146], [2.876, 1.287, 7.486], [6.047, 9.182, 14.097], [8.455, 3.114, 7.553], [5.592, 3.574, 5.805], [2.073, 8.4, 15.962], [9.53, 8.482, 6.149], [0.432, 0.506, 7.478], [6.58, 5.996, 5.862], [1.726, 0.815, 5.2], [3.474, 7.894, 10.326], [4.114, 5.325, 6.796], [0.811, 6.047, 8.489], [7.326, 1.817, 5.524], [7.382, 8.25, 13.829], [4.732, 3.148, 12.964], [5.646, 0.232, 11.455], [6.658, 7.781, 10.935], [1.43, 6.865, 7.237], [8.304, 1.716, 12.34], [1.761, 5.754, 6.086], [8.102, 4.355, 11.345], [4.17, 5.71, 12.115], [8.563, 4.352, 5.254], [5.674, 6.658, 10.284], [5.712, 1.647, 7.638], [4.376, 9.653, 8.28], [5.797, 2.002, 6.067], [10.3, 5.054, 15.404], [2.737, 7.598, 7.867], [9.898, 2.016, 5.558], [8.534, 3.103, 21.766], [10.008, 10.102, 23.151], [4.668, 7.403, 16.549], [10.009, 3.102, 23.151], [2.17, 8.352, 22.048], [7.474, 10.028, 18.049], [0.804, 4.85, 23.519], [3.283, 6.602, 21.763], [8.291, 1.615, 16.221], [6.004, 6.604, 21.569], [8.862, 1.354, 23.58], [3.611, 4.852, 23.577], [8.532, 6.606, 21.767], [1.868, 1.483, 19.891], [8.559, 1.345, 18.241], [0.548, 6.566, 19.436], [0.803, 8.353, 23.522], [6.676, 4.656, 12.042], [6.003, 10.103, 21.57], [0.938, 10.03, 16.218], [0.479, 7.757, 13.916], [8.603, 8.307, 17.963], [0.757, 3.102, 21.563], [6.052, 1.352, 23.526], [3.286, 3.103, 21.763], [8.863, 8.355, 23.58], [4.757, 3.101, 23.153], [7.246, 1.213, 20.002], [7.421, 1.354, 22.055], [3.61, 1.353, 23.576], [5.227, 4.75, 17.343], [3.694, 0.67, 14.883], [7.422, 4.853, 22.053], [3.95, 6.341, 18.994], [3.23, 8.128, 17.814], [5.93, 6.806, 19.48], [0.754, 10.101, 21.564], [9.978, 8.458, 19.342], [0.755, 6.603, 21.564], [8.864, 4.855, 23.579], [0.511, 6.86, 16.023], [7.419, 8.354, 22.056], [2.173, 4.851, 22.048], [9.852, 1.413, 19.829], [5.848, 2.759, 19.503], [0.449, 3.087, 19.553], [10.273, 10.719, 17.72], [4.754, 10.102, 23.154], [5.029, 0.96, 18.967], [9.708, 6.422, 17.726], [1.821, 4.826, 19.752], [6.123, 6.07, 16.013], [2.171, 1.353, 22.047], [10.008, 6.603, 23.151], [1.708, 6.66, 17.713], [6.052, 4.852, 23.524], [2.232, 9.988, 17.861], [4.755, 6.601, 23.154], [6.007, 3.102, 21.569], [8.365, 4.766, 18.215], [0.791, 10.479, 14.261], [7.195, 6.715, 17.865], [3.61, 8.352, 23.575], [7.81, 4.557, 16.209], [0.803, 1.353, 23.519], [2.887, 3.239, 15.048], [7.291, 2.982, 18.238], [9.786, 3.211, 17.849], [0.89, 10.241, 19.432], [3.282, 10.103, 21.764], [8.532, 10.104, 21.767], [6.051, 8.352, 23.528], [9.948, 8.604, 16.358], [8.859, 3.057, 15.473], [7.51, 7.324, 15.127], [1.969, 8.306, 19.863], [7.262, 8.282, 19.938], [6.921, 4.951, 19.835], [2.08, 6.968, 13.417], [8.394, 2.544, 13.709], [0.542, 9.452, 11.422], [3.446, 4.744, 18.062], [0.214, 2.516, 15.339], [9.77, 4.891, 19.784], [1.36, 6.167, 11.93], [1.102, 3.945, 14.771], [4.338, 9.628, 13.982], [6.061, 10.111, 19.451], [4.904, 8.68, 19.03], [3.354, 8.297, 13.346], [10.404, 9.41, 13.16], [5.459, 5.328, 14.326], [3.246, 2.079, 13.619], [7.171, 7.401, 12.426], [4.042, 3.53, 19.314], [2.098, 5.87, 14.806]]}, "run_times": ["melt and quench of 2 cells with the learned potential PET-MAD, 64 runs (168 atoms): 2,744 to 5,994 s each on 4 vCPUs (AMD EPYC, Intel Xeon).", "r²SCAN relaxation, 128 runs (168 atoms): 97 to 1,153 s each on 16 vCPUs (AMD EPYC, Intel Xeon).", "HSE06 single point, 4 runs (168 atoms): 422 to 689 s each on 16 vCPUs (AMD EPYC, Intel Xeon)."]}